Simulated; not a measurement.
{"formula": "MgCu3Au4", "space_group": "Pmma", "property": "plasma frequency and Fermi velocity", "method": {"name": "r²SCAN", "program": "The DFT code and BoltzTraP2 26.3.1", "known_error": "In our tests on 28 metals, its plasma frequencies missed the measured ones by 13% in the median and were mostly too high, most of all in the magnets Fe and FeSn, at 1.7 and 2.6 times the measured."}, "notes": ["BoltzTraP2 interpolated the bands from 7127 irreducible k-points. The sums over the Fermi surface are at 300 K, without spin–orbit coupling. The plasma frequency is Drude's, unscreened. All electrons are taken to have one mean free path λ, which isn't calculated. Correlations that make electrons heavier are left out."], "values": {"plasma_frequency_eV": 6.94, "rms_fermi_velocity_1e5_m_per_s": 10.2, "resistivity_times_mean_free_path_1e-16_ohm_m2": 10.9, "lowest_plasma_frequency_eV": 6.8, "highest_plasma_frequency_eV": 7.11, "resistivity_times_mean_free_path_along_best_axis_1e-16_ohm_m2": 10.2, "resistivity_times_mean_free_path_along_worst_axis_1e-16_ohm_m2": 11.4}, "structure": {"cell": {"a": 9.033, "b": 5.775, "c": 4.645}, "sites": [["Mg", "2a", 0, 0, 0], ["Cu", "2b", 0, 0.5, 0], ["Cu", "2e", 0.25, 0, 0.3968], ["Cu", "2f", 0.25, 0.5, 0.3821], ["Au", "4h", 0, 0.2549, 0.5], ["Au", "4k", 0.25, 0.2551, 0.8938]], "relaxed_in": "r²SCAN", "starting_structure": "a calculated one from the Alexandria database"}, "ground_state": {"method": "r²SCAN", "program": "dft", "energy_above_hull_meV_per_atom": 32, "magnetic_order": "none"}, "notes_on_the_results": {"notes": ["The plasma frequency is 7.11 eV along b, 6.92 along c and 6.80 along a, with a root mean square of 6.94. On their own k-mesh, these sums have 0.27 states per eV and atom at the Fermi level.", "The resistivity times λ is 10.2 × 10⁻¹⁶ Ω m² along b, 11.0 along c and 11.4 along a, with a harmonic mean of 10.9."]}, "run_times": {"this_property": ["r²SCAN single point with band energies, 27 runs (16 atoms, 180 k-points): from 19 s (bands at 69 k-points) to 2.1 min (bands at 320 k-points) on 16 vCPUs, summing to 22 min.", "BoltzTraP2, band interpolation and Boltzmann transport, 5 runs (16 atoms, 8 bands): from 14 s (392 irreducible k-points) to 47 s (2,616 irreducible k-points) on 4 vCPUs (Intel Xeon), summing to 1.9 min.", "BoltzTraP2, band interpolation and Boltzmann transport (16 atoms, 8 bands, 7,127 irreducible k-points): 3.1 min on 32 vCPUs (AMD EPYC).", "Together these used 7.5 vCPU-hours."]}}